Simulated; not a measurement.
{"property": "capture of carriers at a defect's level", "host": "monoclinic HfO₂", "formula": "HfO2", "space_group": "P2_1/c", "defect": "N on a site of O next to an interstitial F", "symbol": "N_O–F_i", "level": "(0/-1)", "lies_on": "site 2 of O's 2 kinds (3 Hf at a mean 2.08 Å in the crystal)", "series": ["Capture at the levels of N_O–F_i in monoclinic HfO₂", "Capture at the (0/-1) level of N_O in monoclinic HfO₂, alone and with a neighbouring defect", "Capture at the (0/-1) level of F_i in monoclinic HfO₂, alone and with a neighbouring defect"], "method": "Every value is calculated by DFT, and not measured, in our plane-wave PAW DFT code. Each is under its method's name: the screened hybrid HSE06; DD-r²SCAN, which is r²SCAN with a share of 1/ε∞ = 0.22 of unscreened exact exchange; the middle-range hybrid HISS; or plain r²SCAN, whose gap is too narrow. The cell has 144 sites, on r²SCAN's lattice, with one mean-value k-point and smooth cutoffs centred on 510 eV (HSE06 and HISS) and 570 eV (DD-r²SCAN and r²SCAN). Each charge's start came from a search of many sites, shapes and spins in r²SCAN and HSE06, on an earlier build. HSE06 relaxed those starts. To find two states that a downhill path joins, one charge's structure is then given the other charge and relaxed. Each method relaxed both states at those spins, and followed each along the line through the minima, with closed shells kept unpolarised. Lower electronic states were searched for at both minima's structures, and not at the other points. The points take a looser SCF tolerance than the default, which moved a test's energy by under 0.2 meV. Where the carrier leaves its orbital on the defect, the difference of the two curves is extended as a straight line. Levels have Kumagai and Oba's correction (Phys. Rev. B 89, 195205), and count from that method's own band edges. The ions beyond the cell are added, as a second vibration that a point charge displaces, to the relaxation energies, Huang–Rhys factors, light, barriers and cross-sections. Cross-sections follow Alkauskas, Yan and Van de Walle (Phys. Rev. B 90, 075202), on each method's anharmonic curves. All take HSE06's electron–phonon coupling with the bands within 26 meV of the edge, uncorrected for the cell's charge, and a point charge's Sommerfeld factor at HSE06's harmonic mean mass. That analysis is by our own code. There is no spin–orbit coupling, dispersion term, vibrational entropy or narrowing of the gap by vibrations.", "lab_check": {"result": "This kind missed most of the marks that were set before it was compared with measurements. Only its levels passed. The figures are HSE06's, mostly for Si, Ge and GaN, and no gate oxide or silicon nitride was checked.", "levels": "Passed in HSE06 and DD-r²SCAN, and missed in the other two. 55 of 57 were found, and missed by 0.13 eV on average (10% of the gap), and by up to 0.67. DD-r²SCAN's missed by 0.13, HISS's by 0.18 and r²SCAN's by 0.28. Differences within a host missed by 0.14 eV, which is 90% of their mean size, though those over 0.2 eV had the right sign in 93% of pairs. The only three in oxides (Ga₂O₃ and ZnO) were all about 0.4 eV too shallow (34 to 71% of their depth). HSE06's gaps of GaN and AlN are 8% too narrow, and the other hybrids' 5 to 16% too wide. Oxides' gaps may be further off.", "relaxation_energies": "Missed. 20 were too large by 0.17 eV on average (53% of the measured mean), as an offset and not a factor, and the other hybrids' were larger still. In GaN about 0.07 eV of that comes from how the measured ones are defined. Changes within a host were good to 28%, and those over 0.1 eV had the right sign in 96% of pairs. Ten phonon energies were 37% too low, largely as they leave out the ions beyond the cell.", "light": "Missed. All 16 energies were too low, by 0.45 eV on average (17%; DD-r²SCAN's missed by 12% and HISS's by 11%) and by up to 1.3 in ZnO, though changes over 0.2 eV within a host all had the right sign. Ten widths in GaN were within 11% on average, but their order was unreliable.", "cross_sections": "Missed badly. 30 of 44 got a value. The 16 that release under three times their relaxation energy were off by a median factor of 10, and by up to 10⁵. The other 14 were off by a median factor of about 6,000, and by up to 10¹⁰ or more, nearly all too low, as were all 7 at attractive centres.", "barriers": "Missed. The cross-sections' own had a value for only 11, which missed by 0.02 eV on average, or as much as their size. Of the 16 classical barriers on the curves, 8 were under 0.1 eV, and the rest were 0.12 to 2.3 eV. So a high barrier or a small cross-section here doesn't show that the real capture is slow."}, "known_error": "A random sample, of 69 levels of 25 defects, was repeated in HSE06 in a cell about twice as large, at one k-point. In gaps over 2 eV the levels moved by 0.3% of the gap on average, the relaxation energies by 1.5% of their mean and the barriers by 5% of theirs. In narrower gaps those were 1.3%, 7% and 27%, the last mostly in a few cases. Cross-sections typically moved under twofold, but at worst by over 10⁵ (in Ge). By the later, fuller set of those repeats, about one in nine distances between the minima, and one in seven Huang–Rhys factors, moved by 10% or more. Searching 26 crossings in all coordinates changed their barriers by about 20% of their mean, and lowered 5 by over 0.1 eV. In a small cell, VASP's HSE06 repeated 172 sums of the two relaxation energies to 0.3% of their mean in the wider gaps, and to 0.5% in the narrower. In one more it ended in another electronic state, and was 55% higher. A barrier that rests on an extended curve is rough. Searching 61 defects again, with three times the random moves, found a lower state at 7 of their 183 stable charges (4%).", "definitions": "Q is the mass-weighted distance along the straight line from the higher charge's minimum (x = 0) to the lower's (x = 1). A charge's relaxation energy is its energy at the other's structure above its own minimum. Its phonon energy is from the cell's curvature along Q about that minimum, and its Huang–Rhys factor counts the phonons in its relaxation. A barrier on the curves is the least classical energy at which the two states meet, with the carrier at its band's edge. Tunnelling or a crossing off the line can make a real activation energy far lower, and a repulsive centre's field adds to it. Marcus's is (released − λ)²/4λ, for the mean relaxation energy λ, where the two are within twofold. A capture is inverted if it releases more than the final charge's relaxation energy. Light's energies are vertical ones, between the level and that band's edge. They're given where they lie in the gap and both charges keep the carrier on the defect, and don't show that it glows. A width is at half height, for a Gaussian. It takes one vibration along the line for all those in the cell, and so is narrower than they would give wherever soft and stiff ones both take part. A cross-section is for direct capture by many phonons alone, into one final structure, and is the coefficient over √(3kT/m), with the density-of-states mass. It leaves out capture through excited or hydrogen-like states, other vibrations, Auger capture and light, so a real one can be far larger. The carrier is taken to be in its band, though many oxides trap holes by themselves. A host's atom between the sites, with an empty site beside it, has sometimes just swung aside by about 1 Å, with its bonds whole. A small v is a vacancy.", "notes_with_values_in_HSE06_unless_they_name_another_method": ["In this host HSE06 traps a hole with no defect, about 0.11 eV from its band's edge. So a defect binds one only by as much as its level is deeper than that.", "Some of these results are doubtful; see the notes after them."], "band_gap_eV": {"HSE06": 5.72, "DD-r²SCAN": 6.58, "HISS": 6.58, "r²SCAN": 4.59}, "level_above_valence_band_eV": {"HSE06": 2.85, "DD-r²SCAN": 3.07, "HISS": 3.31, "r²SCAN": 1.93}, "distance_between_the_minima_u½Å": {"HSE06": 5.41, "DD-r²SCAN": 5.49, "HISS": 5.53, "r²SCAN": 5.24}, "longest_move_of_an_atom_Å": {"HSE06": 0.52, "DD-r²SCAN": 0.55, "HISS": 0.53, "r²SCAN": 0.52}, "part_of_each_relaxation_energy_from_ions_beyond_the_cell_eV": 0.28, "states": [{"charge": 0, "net_spin_μB": 0, "structure_in_HSE06": "One F lies between the sites, with 3 Hf at 2.17 to 2.56 Å, 1 N at 2.27 Å and 5 O at 2.38 to 2.80 Å. One N lies between the sites, with 1 O at 1.51 Å and 4 Hf at 2.13 to 2.75 Å. A 3-fold site of O is empty, 1.18 Å from the F and 1.10 Å from the N. Those two atoms are 2.27 Å apart.", "relaxation_energy_eV": {"HSE06": 2.43, "DD-r²SCAN": 2.44, "HISS": 2.61, "r²SCAN": 2.03}, "phonon_energy_meV": {"HSE06": 52, "DD-r²SCAN": 50, "HISS": 55, "r²SCAN": 46}, "Huang_Rhys_factor": {"HSE06": 45.0, "DD-r²SCAN": 46.0, "HISS": 46.0, "r²SCAN": 41.0}}, {"charge": -1, "net_spin_μB": 1, "structure_in_HSE06": "One F lies between the sites, with 1 N at 2.15 Å, 3 Hf at 2.20 to 2.57 Å and 6 O at 2.35 to 2.74 Å. One N lies 0.62 Å from a 3-fold site of O, with 3 Hf at 2.10 to 2.16 Å, 1 F at 2.15 Å and 5 O at 2.44 to 2.71 Å. Those two atoms are 2.15 Å apart.", "relaxation_is_a_rough_one_from_an_extended_curve_in": "HSE06, DD-r²SCAN, HISS and r²SCAN", "relaxation_energy_eV": {"HSE06": 4.16, "DD-r²SCAN": 4.38, "HISS": 4.74, "r²SCAN": 3.78}, "phonon_energy_meV": {"HSE06": 32, "DD-r²SCAN": 32, "HISS": 33, "r²SCAN": 31}, "Huang_Rhys_factor": {"HSE06": 130.0, "DD-r²SCAN": 130.0, "HISS": 140.0, "r²SCAN": 120.0}}], "electron_capture": {"reaction": "N_O–F_i(0) + e⁻ → N_O–F_i(-1)", "centre": "neutral", "energy_released_eV": {"HSE06": 2.87, "DD-r²SCAN": 3.51, "HISS": 3.26, "r²SCAN": 2.65}, "barrier_rests_on_an_extended_curve_in": "HSE06, DD-r²SCAN, HISS and r²SCAN", "barrier_on_the_curves_eV": {"DD-r²SCAN": 0.06}, "Marcus's_barrier_eV": {"HSE06": 0.01, "DD-r²SCAN": 0.0, "HISS": 0.01, "r²SCAN": 0.01}, "absorbed_light_that_frees_the_carrier_eV": {"HSE06": 5.3, "DD-r²SCAN": 5.95, "HISS": 5.88}, "direct_multiphonon_cross_section_at_300_K_cm²": {"HSE06": 6.1e-17, "DD-r²SCAN": 8.4e-16, "HISS": 3.3e-17, "r²SCAN": 1.4e-16}, "its_range_among_the_hybrids_in_decades": 1.4, "in_HSE06": {"coupling_eV_per_u½Å": 0.011, "coupling_taken_at": "N_O–F_i(-1)", "Sommerfeld_factor_at_300_K": 1.0, "coefficient_at_300_K_cm³_per_s": 5.7e-10, "cross_section_cm²": {"150 K": 1.7e-17, "450 K": 1.4e-16}, "its_activation_energy_near_300_K_eV": 0.06}}, "hole_capture": {"reaction": "N_O–F_i(-1) + h⁺ → N_O–F_i(0)", "centre": "attractive", "energy_released_eV": {"HSE06": 2.85, "DD-r²SCAN": 3.07, "HISS": 3.31, "r²SCAN": 1.93}, "barrier_on_the_curves_eV": {"HSE06": 0.08, "r²SCAN": 0.0}, "Marcus's_barrier_eV": {"HSE06": 0.02, "DD-r²SCAN": 0.01, "HISS": 0.01, "r²SCAN": 0.08}, "emitted_light_eV": {"HSE06": 0.42, "DD-r²SCAN": 0.63, "HISS": 0.7}, "its_width_at_0_K_eV": {"DD-r²SCAN": 0.44}, "doubts_on_the_cross_section": "In HSE06, DD-r²SCAN and HISS the curves cross close to the minimum at which the coupling was taken, where a coupling that is linear in the move vanishes, so the cross-section may be off tenfold or more, mostly by being too small. An attractive centre often captures much faster through its hydrogen-like states.", "direct_multiphonon_cross_section_at_300_K_cm²": {"HSE06": 4.1e-17, "DD-r²SCAN": 7.2e-18, "HISS": 3.5e-18}, "its_range_among_the_hybrids_in_decades": 1.1, "in_HSE06": {"coupling_eV_per_u½Å": 0.0044, "coupling_taken_at": "N_O–F_i(-1)", "Sommerfeld_factor_at_300_K": 15.0, "coefficient_at_300_K_cm³_per_s": 2.7e-10, "cross_section_cm²": {"150 K": 4.4e-17, "450 K": 4.6e-17}, "its_activation_energy_near_300_K_eV": 0.0}}, "agreement_between_methods": {"the_level_lies": {"in the gap's lower half": "HSE06, DD-r²SCAN and r²SCAN", "in the gap's upper half": "HISS"}, "the_lower_barrier_on_the_curves_is": {"the hole's": "HSE06 and r²SCAN", "the electron's": "DD-r²SCAN and HISS"}, "the_electron's_capture_is": {"not inverted": "HSE06, DD-r²SCAN, HISS and r²SCAN"}, "the_hole's_capture_is": {"inverted": "HSE06, DD-r²SCAN and HISS", "not inverted": "r²SCAN"}, "range_of_λ_among_the_hybrids_as_percent_of_its_mean": 11}, "atoms_in_HSE06": {"orbital_that_takes_the_carrier": "By Löwdin's projections at x = 0.4 and one k-point, which can make like atoms differ, it has 54% on N1 (mostly p) and 23% on O1 (mostly p), and 2% on the half of the atoms that is furthest from the defect.", "bonds_and_near_distances_that_change_most_Å_from_0_to_-1": ["O1–N1 1.506 → 2.436", "O1–Hf6 2.495 → 2.090", "Hf5–N1 2.750 → 3.125", "Hf4–F1 2.560 → 2.200", "Hf1–F1 2.225 → 2.572", "Hf2–N1 2.278 → 2.104"], "columns": "atom | place at x = 0, in Å from the defect's middle | move to x = 1, in Å | moments at x = 0 and 1, in μB | Bader charges likewise", "nearest_atoms": ["F1 | -0.37 -0.54 0.94 | -0.27 -0.15 0.25 | 0.00 0.08 | -0.81 -0.79", "N1 | 0.35 0.59 -0.89 | -0.04 -0.21 0.48 | 0.00 0.69 | -0.96 -1.25", "O1 | 0.52 0.79 -2.37 | 0.00 -0.04 -0.44 | 0.00 0.07 | -1.00 -1.33", "Hf1 | 1.63 -1.03 0.10 | 0.06 -0.08 0.09 | 0.00 0.03 | 2.77 2.73", "Hf2 | -1.09 1.48 0.63 | -0.02 -0.03 0.07 | 0.00 0.03 | 2.77 2.74", "Hf3 | -0.87 -0.77 -1.98 | 0.15 0.12 -0.01 | 0.00 0.02 | 2.71 2.72", "O2 | -0.51 1.03 2.71 | -0.01 0.03 0.04 | 0.00 0.00 | -1.34 -1.35", "O3 | 0.67 -2.74 0.86 | 0.00 -0.01 0.01 | 0.00 0.00 | -1.35 -1.35", "O4 | -2.33 0.38 -0.96 | 0.04 0.01 0.00 | 0.00 0.00 | -1.41 -1.41", "Hf4 | -1.54 -0.66 3.22 | 0.00 -0.02 -0.02 | 0.00 0.01 | 2.78 2.79", "O5 | 0.90 -1.82 -1.69 | 0.06 0.01 0.02 | 0.00 0.00 | -1.36 -1.36", "O6 | 2.95 0.43 -1.00 | -0.07 0.01 -0.01 | 0.00 0.02 | -1.39 -1.40", "O7 | -2.73 0.37 1.63 | -0.07 0.02 0.02 | 0.00 0.00 | -1.40 -1.40", "O8 | -2.26 -2.18 1.86 | -0.06 -0.04 0.02 | 0.00 0.00 | -1.40 -1.39", "Hf5 | 2.26 1.94 -2.33 | -0.08 -0.04 -0.07 | 0.00 0.01 | 2.76 2.77", "Hf6 | -0.32 1.52 -4.60 | 0.04 -0.05 0.00 | 0.00 0.01 | 2.77 2.77"]}, "curves_in_HSE06": {"columns": "x | Q in u½Å | the cell's energy in eV above its own minimum, of N_O–F_i(0) | of N_O–F_i(-1). Brackets mark a point that the curve leaves out, as one charge's electrons are changing their state there or before it, and a dash one that wasn't obtained.", "points": ["-0.39 | -2.11 | 2.674 | (5.669)", "-0.31 | -1.69 | 1.457 | (4.453)", "-0.22 | -1.21 | 0.627 | (3.627)", "-0.16 | -0.89 | 0.303 | (3.306)", "0.00 | 0.00 | 0.000 | (3.009)", "0.20 | 1.08 | 0.243 | 2.392", "0.40 | 2.16 | 0.724 | 1.261", "0.60 | 3.24 | 1.237 | 0.538", "0.80 | 4.33 | 1.706 | 0.134", "1.00 | 5.41 | 2.148 | 0.000", "1.21 | 6.51 | 2.658 | 0.150", "1.41 | 7.61 | 3.335 | 0.618", "1.60 | 8.66 | 4.258 | 1.422", "1.80 | 9.72 | 5.534 | 2.629"]}, "host_crystal": {"primitive_cell_Å": ["5.1136 0.0000 -0.0068", "0.0000 5.1816 0.0000", "-0.8647 0.0000 5.2237"], "supercell_matrix": [[-1, 2, -1], [1, 2, 1], [2, -1, -1]], "nearest_image_Å": 12.4, "means_over_directions_in_r²SCAN": {"optical_permittivity": 4.55, "static_permittivity": 17.6, "mean_longitudinal_optical_phonon_meV": 83}, "masses_of_one_band_and_valley_in_HSE06": {"electron": {"density_of_states": 1.6, "harmonic_mean": 1.3}, "hole": {"density_of_states": 3.1, "harmonic_mean": 2.7}}}, "notes_on_the_results": {"notes_with_values_in_HSE06_unless_they_name_another_method": ["In N_O–F_i(0), N has left its site.", "The search for starts, in HSE06 or r²SCAN, met a state well under its own lowest N_O–F_i(0), at this charge or another, in which the host had rearranged further or another defect had formed. That state wasn't taken as a start.", "At the other charge's structure N_O–F_i(0) has a lower electronic state than the one whose values are given: by 0.23 eV in HSE06 (net spin 2 μB), 0.34 eV in DD-r²SCAN (net spin 0 μB), 0.27 eV in HISS (net spin 0 μB) and 0.23 eV in r²SCAN (net spin 2 μB).", "N_O–F_i(-1) is never the lowest charge (a negative U), by at least 0.36 eV: 0 and -2 are equal at 2.49 eV from the valence band's edge, though their lowest states and its own aren't all on one kind of site.", "When the lowest N_O–F_i(0) was given an electron, a carrier stayed spread over the cell as it relaxed."]}, "run_times": ["HSE06 relaxation and search for lower electronic states in our DFT code, 4 runs (145 atoms): 34 to 50 s each on one H100.", "HSE06 in our DFT code: both charges' relaxations, the points of both curves, and the searches for lower electronic states (145 atoms): 344 s on one H100.", "HSE06 relaxation of the perfect supercell, and band edges in the primitive cell, in our DFT code (144 atoms): 19 s on one H200.", "HSE06 electron–phonon couplings with the band edges in our DFT code (145 atoms): 116 s on one H100.", "DD-r²SCAN in our DFT code: both charges' relaxations, the points of both curves, and the searches for lower electronic states (145 atoms): 437 s on one H100.", "DD-r²SCAN relaxation of the perfect supercell, and band edges in the primitive cell, in our DFT code (144 atoms): 26 s on one H200.", "HISS in our DFT code: both charges' relaxations, the points of both curves, and the searches for lower electronic states (145 atoms): 365 s on one H100.", "HISS relaxation of the perfect supercell, and band edges in the primitive cell, in our DFT code (144 atoms): 49 s on one H200.", "r²SCAN in our DFT code: both charges' relaxations, the points of both curves, and the searches for lower electronic states (145 atoms): 1,773 s on 32 vCPUs (Intel Xeon 6975P-C).", "r²SCAN relaxation of the perfect supercell, and band edges in the primitive cell, in our DFT code (144 atoms): 21 s on 32 vCPUs (AMD EPYC)."]}